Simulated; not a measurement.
{"formula": "Gd3NSe3", "space_group": "Pnma", "property": "orbital make-up of the electronic states", "method": {"name": "r²SCAN, with Löwdin's projections of the states", "program": "our DFT code", "known_error": "In our tests on 61 crystals, our DFT code and VASP agreed within 0.05 eV on a centre and 1 point on a share nine times in ten, but another choice of orbitals often changes a share by 10 to 60% of itself, and typically moves a centre by 0.1 eV, or by 0.3 for an early metal's d and 0.7 for a metal's p."}, "notes": ["Our DFT code projects the states on free atoms' orbitals, made orthogonal by Löwdin's method, and our own script averages over energy, so counts and shares are approximate.", "A shell's centre is the mean energy of the middle 80% of its filled states, over all its element's atoms, and its marks are the means around their 10% and 90% points. Its count includes its share of the bonds, so a formally empty shell has one too.", "What a shell has below the lowest energy that is counted, as in the 2s bands of N, O and F, is left out, so its count can be short.", "r²SCAN puts Gd's filled 4f states about 3 eV too high, and its empty ones too low.", "Energies are from the valence-band top, and states are counted down to −12 eV. A shell may have gaps between its marks, so its centre is a mean and needn't be a level. Weight in a distant band can pull a mark far out, and the centre too.", "The shares of the highest filled and the lowest empty state are means over any states that are degenerate with them. Those within 0.3 eV can differ, since a flatter band nearby can outweigh that state.", "The rest of the states lies in shells that aren't named, such as most elements' outer s, or in no orbital, as between the atoms. Most metals' empty p shells aren't projected on, so their neighbours' counts and shares take in part of that weight.", "The d shell of Gd is wide enough to take in part of the neighbours' states, so its weight in the filled states can be too high.", "These states are calculated without spin–orbit coupling, which would split Gd 4f and Se 4p.", "The remaining notes are on the crystal's structure and ground state.", "The gap in r²SCAN is typically 20 to 30% too narrow, by our tests.", "r²SCAN can choose the wrong magnetic order, or give one to a crystal that really has none."], "caution": "The crystal's structure or ground state is in some doubt; see the notes after the results.", "values": {"filled_shells": {"Gd 5d": {"electrons_per_atom": 1.5, "centre_eV": -2.28, "lower_mark_eV": -4.3, "upper_mark_eV": -1.0}, "Gd 4f": {"electrons_per_atom": 7.1, "centre_eV": -4.28, "lower_mark_eV": -4.5, "upper_mark_eV": -4.1}, "N 2p": {"electrons_per_atom": 4.0, "centre_eV": -1.63, "lower_mark_eV": -3.2, "upper_mark_eV": -0.6}, "Se 4p": {"electrons_per_atom": 4.7, "centre_eV": -2.14, "lower_mark_eV": -3.5, "upper_mark_eV": -0.7}}, "shares_within_0.3_eV_of_the_valence_band_top_percent": {"Se 4p": 68, "N 2p": 19, "Gd 5d": 6, "Gd 4f": 5, "the rest": 3}, "shares_within_0.3_eV_of_the_conduction_band_bottom_percent": {"Gd 5d": 77, "Se 4p": 9, "Gd 4f": 8, "N 2p": 1, "the rest": 5}, "shares_of_the_highest_filled_state_percent": {"Se 4p": 65, "N 2p": 23, "Gd 4f": 5, "Gd 5d": 5, "the rest": 2}, "shares_of_the_lowest_empty_state_percent": {"Gd 5d": 80, "Se 4p": 9, "Gd 4f": 4, "N 2p": 1, "the rest": 6}, "other_spins_edge_below_the_valence_band_top_eV": 0.09, "other_spins_edge_above_the_conduction_band_bottom_eV": 0.01, "top_and_bottom_have_opposite_spins": false}, "structure": {"cell": {"a": 12.657, "b": 4, "c": 13.221}, "sites": [["Gd", "4c", 0.0433, 0.25, 0.1512], ["Gd", "4c", 0.0642, 0.25, 0.6326], ["Gd", "4c", 0.2041, 0.25, 0.8587], ["N", "4c", 0.0375, 0.25, 0.7963], ["Se", "4c", 0.096, 0.25, 0.3958], ["Se", "4c", 0.2768, 0.25, 0.1878], ["Se", "4c", 0.3708, 0.25, 0.4944]], "relaxed_in": "r²SCAN", "starting_structure": "a calculated one from the Materials Project"}, "ground_state": {"method": "r²SCAN", "program": "our DFT code", "energy_above_hull_meV_per_atom": 0, "magnetic_order": "ferrimagnetic", "kind_of_order_is_decided_in_this_method": false}, "notes_on_the_results": {"notes": ["The remaining notes are on the crystal's structure and ground state.", "Learned potentials relaxed some other structures of this formula and put them higher, and DFT didn't calculate them, so one may still be lower.", "The magnetic order is undecided, since the lowest states are too close to rank with confidence.", "The gap depends on the order: in r²SCAN and on the same k-points, another state, with opposed spins and no net moment, has a gap that is 0.07 eV wider."]}, "run_times": {"this_property": ["Our DFT code, r²SCAN single point with density of states (28 atoms, 54 k-points, 350-point k-mesh for the density of states, spin-polarised): 6.5 min on 16 vCPUs (AMD EPYC)."]}}